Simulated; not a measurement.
{"fragment": "CH2CHNH2", "formula": "C2H5N", "face": "NiAl(110)", "about": "Part of a network of reactions for the thermal atomic layer deposition of NiAl on itself. The slab was cut from the crystal at rev-vdW-DF2's lattice (a = 2.881 Å), and is 6.2 Å thick, with its lowest 50% of atoms held and Al and Ni outermost. In rev-vdW-DF2 it had the lowest surface energy of 8 endings of 5 low-index faces that aren't polar, each in its smallest cell, at chemical potentials midway between those of the film's equilibria with its two neighbouring solids. In rev-vdW-DF2's tests of this slab with Cl, CO and an adatom, a finer k-mesh than the energies' moved an energy of adsorption by up to 0.02 eV (1.2%), a wider cell (where the site was the same) by 0.01 eV (1.1%), and more held layers by 0.04 eV (2.9%), where the percentages are of those energies' mean size.", "method": "Plane-wave PAW DFT. rev-vdW-DF2 made the structures and vibrations, from starts that learned potentials proposed, and r²SCAN+rVV10, optB88-vdW and RPBE are single points on those structures. optB88-vdW is close kin to rev-vdW-DF2, so their agreement shows little, and RPBE has no dispersion, so it binds large fragments too weakly. A star marks what is adsorbed. Each fragment is alone in its cell on a clean face, where a film that grows is crowded and rough. Energies are electronic, with no zero-point energy unless they say so. The slab is Al32Ni32, with its lowest 32 atoms held, in a cell of 0.94 nm² by 22.5 Å, with a dipole correction. Its k-mesh is 2×2 shifted for structures and 3×3 for energies, which are extrapolated from a Gaussian smearing of 0.2 eV. Each energy had a search for lower electronic states. rev-vdW-DF2's also tested for a magnet, and the other methods have spin only where it found one. Free molecules and solids were relaxed in rev-vdW-DF2 too, in cells and meshes of their own, and each method has one cutoff for them and the slab. Atoms count as bonded within 1.22 times the sum of their covalent radii plus 0.1 Å, and hollows of different stacking aren't told apart. Wavenumbers are with the slab held still, so by the reduced mass the stretch of a bond to one of its atoms is too low, by up to about half where that atom is much the lighter.", "search": "The learned potential PET-MAD relaxed 112 starts, which were made by docking it at random sites. It then tried 64 changes to the lowest. Another learned potential relaxed 144 more starts. DFT relaxed 5 of the proposed structures.", "known_errors": ["Against 9 binding energies of H, O and small molecules on Ru, Rh and Ir, derived from measurements, the mean absolute error was 0.33 eV (29% of the mean size) in rev-vdW-DF2, 0.49 (43%) in r²SCAN+rVV10, 0.33 (29%) in optB88-vdW and 0.29 (25%) in RPBE. In rev-vdW-DF2, all of them were too strong. RPBE's error is mostly that of NH₃ and two alkanes, which it binds too weakly or not at all. In rev-vdW-DF2, 7 differences between them of over 0.2 eV (0.61 on average) were 25% off, and 100% had the right sign. So rev-vdW-DF2 missed our pass mark (0.2 eV and 25%, with differences under 50% off and 85% right in sign). Trends between faces are barely tested. No measured case had a halogen, a precursor or a large ligand, or was on Mo or a compound.", "A random 75 early fragments were searched again, about three times as hard and from another seed. In rev-vdW-DF2 that found a state over 0.1 eV lower (3% of a mean formation energy) in 6 of them, by at most 0.8 eV. The larger ones among them had had about 50 to 65 starts on PET-MAD, where later ones have 112."], "adsorption_energy_eV": {"reaction": "CH2CHNH2(g) → CH2CHNH2*", "rev-vdW-DF2": -0.86, "r²SCAN+rVV10": -1.1, "optB88-vdW": -0.8, "RPBE": 0.04, "range": "1.14 eV, 163% of their mean size (0.30 eV without RPBE)", "signs": "differ, but only by RPBE's"}, "formation_energy_eV": {"reaction": "2 CH4(g) + NH3(g) → CH2CHNH2* + 3 H2(g)", "rev-vdW-DF2": 1.93, "r²SCAN+rVV10": 2.04, "optB88-vdW": 1.96, "RPBE": 3.07, "range": "1.14 eV, 51% of their mean size (0.11 eV without RPBE)", "signs": "agree"}, "desorption": {"about": "Whole, by detailed balance with an ideal gas, assuming that every collision sticks with no barrier, on 15 sites a nm². It may react sooner. The adsorbate's atoms vibrate harmonically on a rigid slab, with imaginary modes and those under 50 cm⁻¹ raised to that, which understates the entropy of what is loosely bound.", "°C": [200, 300, 400], "rev-vdW-DF2_zero_point_change_on_adsorbing_eV": 0.06, "free_energy_of_adsorption_at_10_Pa_eV": {"rev-vdW-DF2": [0.5, 0.77, 1.04], "r²SCAN+rVV10": [0.26, 0.54, 0.81], "optB88-vdW": [0.56, 0.83, 1.1]}, "log10_rate_constant_per_s": {"rev-vdW-DF2": [9.4, 10.8, 11.8], "r²SCAN+rVV10": [6.9, 8.8, 10.1], "optB88-vdW": [10.0, 11.3, 12.3], "range": [3.1, 2.5, 2.2]}, "unbound_at_this_structure_or_too_weakly_bound_for_a_rate_in": ["RPBE"]}, "in_rev-vdW-DF2": {"bonded": "C to 1 Ni (×2); N to 1 Al", "bonds_to_the_slab_Å": {"C1–Ni(s)": [2.08], "C4–Ni(s)": [2.06], "N6–Al(s)": [2.07]}, "own_bonds_Å": {"C1–H2": 1.1, "C1–H3": 1.09, "C1–C4": 1.42, "C4–H5": 1.09, "C4–N6": 1.47, "N6–H7": 1.03, "N6–H8": 1.03}, "bader_charge_e": -0.39, "bader_charges_e": {"C1": -0.2, "H2": 0.02, "H3": 0.04, "C4": 0.12, "H5": 0.05, "N6": -1.19, "H7": 0.38, "H8": 0.39}, "work_function_eV": {"clean": 4.89, "with_it": 3.73}, "d_band_centre_of_the_bonded_atoms_when_clean_eV": -1.53, "largest_move_of_a_slab_atom_Å": 0.28, "wavenumbers_cm-1": "83 96 158 273 354 412 473 541 718 793 868 913 991 1024 1151 1215 1343 1429 1545 2993 3048 3083 3305 3395", "poses_and_their_eV_above_it_on_the_structures_mesh": [["C to 1 Ni (×2); N to 1 Al", 0.0], ["N to 1 Al", 0.06], ["C to 1 Al; C to 1 Ni; N to 1 Al", 0.14]], "structure_Å": "C1 0.00 0.00 2.05; H2 -0.78 -0.73 2.30; H3 -0.17 0.99 2.46; C4 1.34 -0.46 1.99; H5 2.14 0.15 2.42; N6 1.59 -1.91 2.06; H7 0.89 -2.40 2.64; H8 2.53 -2.12 2.41; Ni(s) 0.72 0.06 0.09; Al(s) 1.57 -2.42 0.05"}, "run_times": ["a search for a fragment's poses with the learned potential PET-MAD (72 atoms): 331 s on 16 vCPUs (AMD EPYC).", "relaxations with a learned potential, and not DFT (72 atoms): 22 s on one shared H100.", "rev-vdW-DF2 relaxation of a slab, 6 runs (64 to 72 atoms): 23 to 132 s each on 16 vCPUs (AMD EPYC).", "rev-vdW-DF2 single point on a slab, with a search for lower electronic states, 4 runs (64 to 72 atoms): 11 to 386 s each on 16 vCPUs (AMD EPYC).", "r²SCAN+rVV10 single point on a slab, with a search for lower electronic states, 2 runs (64 to 72 atoms): 71 to 98 s each on 16 vCPUs (AMD EPYC).", "optB88-vdW single point on a slab, with a search for lower electronic states, 2 runs (64 to 72 atoms): 18 to 69 s each on 16 vCPUs (AMD EPYC).", "RPBE single point on a slab, with a search for lower electronic states, 2 runs (64 to 72 atoms): 17 to 47 s each on 16 vCPUs (AMD EPYC).", "rev-vdW-DF2 force constants of an adsorbate by finite differences in the DFT code, 2 runs (72 atoms): 278 to 303 s each on 16 vCPUs (AMD EPYC)."]}